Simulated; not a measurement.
{"formula": "NaSrBiO3", "space_group": "P2_1/m", "property": "effective masses", "method": {"name": "r²SCAN without spin–orbit coupling or phonons, as the bare bands' conductivity masses, averaged over each edge's carriers at 300 K", "program": "The DFT code and BoltzTraP2 26.3.1", "known_error": "Without spin–orbit coupling, masses in compounds of Tl, Pb, Bi, Po or At can be far off, and in our tests on two lead chalcogenides were about four times the measured ones or more."}, "notes": ["A carrier's mass is the harmonic mean over directions.", "The distance to the next band is the least at one k-point, among the states within 0.1 eV of the edge.", "Spin–orbit coupling on its heavy atoms can change the masses markedly.", "Coordinates of k are in the reciprocal axes of the conventional cell.", "The remaining notes are on the crystal's structure and ground state.", "With spin–orbit coupling a gap in r²SCAN is usually too narrow, so it needn't be nearer the real one than the gap without."], "values": {"electron_mass_mₑ": 0.92, "electron_masses_by_direction_mₑ": {"along b": 0.44, "at 5° from the normal to the ab plane": 1.2, "at 5° from a": 8.3}, "electron_density_of_states_mass_mₑ": 1.7, "effective_density_of_conduction_states_at_300_K_per_cm3": 5.7e+19, "conduction_bottom_at": "zone-boundary point k = (0.5, 0, 0)", "distance_to_the_next_conduction_band_eV": 0.21, "hole_mass_mₑ": 2.9, "hole_masses_by_direction_mₑ": {"along b": 1.4, "at 8° from the normal to the bc plane": 3.7, "at 8° from c": 15}, "hole_density_of_states_mass_mₑ": 6.9, "effective_density_of_valence_states_at_300_K_per_cm3": 4.5e+20, "valence_top_at": "near k = (0, 0.35, 0)", "distance_to_the_next_valence_band_eV": 0.1}, "structure": {"cell": {"a": 6.46, "b": 3.503, "c": 8.65, "beta": 94.8}, "sites": [["Na", "2e", 0.2083, 0.25, 0.0118], ["Sr", "2e", 0.5851, 0.25, 0.3204], ["Bi", "2e", 0.8994, 0.25, 0.6767], ["O", "2e", 0.2838, 0.25, 0.4846], ["O", "2e", 0.6447, 0.25, 0.8158], ["O", "2e", 0.9275, 0.25, 0.1795]], "relaxed_in": "r²SCAN", "starting_structure": "a calculated one from the Alexandria database"}, "ground_state": {"method": "r²SCAN", "program": "dft", "energy_above_hull_meV_per_atom": 53, "magnetic_order": "none"}, "notes_on_the_results": {"notes": ["The remaining notes are on the crystal's structure and ground state.", "Without spin–orbit coupling, a wide gap in r²SCAN of an oxide of Bi is typically within about 10% of the measured edge of absorption."]}, "run_times": {"this_property": ["r²SCAN single point with band energies, 2 runs (12 atoms, 48 k-points): 9 s (bands at 1 k-point) and 20 s (bands at 80 k-points) on 4 vCPUs (Intel Xeon).", "r²SCAN single point with band energies, 4 runs (12 atoms, 48 k-points): from 11 s (bands at 254 k-points) to 14 s (bands at 320 k-points) on 16 vCPUs (Intel Xeon), summing to 52 s.", "BoltzTraP2, band interpolation and Boltzmann transport (12 atoms, 4 bands, 590 irreducible k-points): 6 s on 4 vCPUs (AMD EPYC).", "Together these used 16 vCPU-minutes."]}}